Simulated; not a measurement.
{"series": "Knocking H, kicked with any ligands of its own, off Si(110), with one H on each top Si atom, along the normal, after a modification (3 in the cell, or 2.4 per nm²)", "what_changes": "the modifier, and with it the site", "about": "These values are gathered from the members' own records, and the series may have further members that aren't given here. A pair of members is compared in the methods that have both. The methods disagree on it if two put it in opposite orders, each by more than any stated margin, and it's otherwise too close to tell if one is within that margin. Signs are counted likewise. A percentage is null where the mean size is within the margin. Agreement between methods doesn't show that they're right.", "quantities": [{"quantity": "the least kick that takes it off, in eV", "methods_and_checks": ["Molecular dynamics in r²SCAN in VASP, on few k-points, with each threshold found to within 3%. Where surfaces are compared, each has one site, chosen for its few bonds to the host, and beside a foreign atom if any is. It needn't be the easiest site. A group's atoms all get the same velocity, and the threshold for a recoil of just one of them could be quite different. A sample was searched again in other functionals. Three thresholds in r²SCAN were checked against electron-beam damage. A threshold's largest part is the energy to free an atom, which was checked by 24 elements' cohesive energies, without zero-point or spin–orbit terms. In r²SCAN those are a mean of 0.36 eV (6%) off, and the differences between elements 0.51 eV (25%), of which 94% have the right sign. The three thresholds meet the marks that were set beforehand, but those differences miss theirs, of 20%, so a comparison between elemental solids is rough."], "members": [{"member": "added HCl: H from atom 88, with 1 bond to Si", "r²SCAN": 3.93}, {"member": "added HF: H from atom 88, with 1 bond to Si", "r²SCAN": 3.79}]}, {"quantity": "the frozen removal energy, in eV", "methods_and_checks": ["In VASP, on few k-points. The energy to take the kicked atoms far away with every atom frozen, theirs and the slab's, as single points on the r²SCAN structure. The slab and the free atoms are each neutral, and each the lowest that a few starting spins led to. The other methods start from r²SCAN's electronic states, and only rVV10 has long-range dispersion. Nothing relaxes, so it's more than a desorption energy. It can't be measured."], "members": [{"member": "added HCl: H from atom 88, with 1 bond to Si", "r²SCAN": 3.73, "r²SCAN+rVV10": 3.73, "PBEsol": 3.72, "RPBE": 3.56, "HSE06": 3.71}, {"member": "added HF: H from atom 88, with 1 bond to Si", "r²SCAN": 3.64, "r²SCAN+rVV10": 3.65, "PBEsol": 3.65, "RPBE": 3.5, "HSE06": 3.63}], "agreement": {"margin": 0.1, "all methods": {"on_each_member's_sign": {"agree": 2, "disagree": 0}, "on_each_pair's_order": {"agree": 0, "disagree": 0, "too_close_to_tell": 1}}, "r²SCAN+rVV10 against r²SCAN": {"on_each_member's_sign": {"agree": 2, "disagree": 0}, "on_each_pair's_order": {"agree": 0, "disagree": 0, "too_close_to_tell": 1}, "mean_difference": 0.005, "mean_absolute_difference_as_percent_of_the_mean_size": 0.1, "mean_absolute_difference_in_changes_between_members_as_percent_of_their_mean_size": null}, "PBEsol against r²SCAN": {"on_each_member's_sign": {"agree": 2, "disagree": 0}, "on_each_pair's_order": {"agree": 0, "disagree": 0, "too_close_to_tell": 1}, "mean_difference": 0.0, "mean_absolute_difference_as_percent_of_the_mean_size": 0.3, "mean_absolute_difference_in_changes_between_members_as_percent_of_their_mean_size": null}, "RPBE against r²SCAN": {"on_each_member's_sign": {"agree": 2, "disagree": 0}, "on_each_pair's_order": {"agree": 0, "disagree": 0, "too_close_to_tell": 1}, "mean_difference": -0.155, "mean_absolute_difference_as_percent_of_the_mean_size": 4.2, "mean_absolute_difference_in_changes_between_members_as_percent_of_their_mean_size": null}, "HSE06 against r²SCAN": {"on_each_member's_sign": {"agree": 2, "disagree": 0}, "on_each_pair's_order": {"agree": 0, "disagree": 0, "too_close_to_tell": 1}, "mean_difference": -0.015, "mean_absolute_difference_as_percent_of_the_mean_size": 0.4, "mean_absolute_difference_in_changes_between_members_as_percent_of_their_mean_size": null}}}]}